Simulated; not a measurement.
{"formula": "SrPdSbO6", "space_group": "P312", "property": "band gap", "method": {"name": "HSE06, without phonons or spin–orbit coupling", "program": "The DFT code, with its own PAW data", "known_error": "We have no test on such magnets, and in our tests on 44 magnetic insulators of 3d metals HSE06 missed the measured gap by 0.7 eV on average."}, "notes": ["HSE06 with spin–orbit coupling isn't set up here for magnets.", "Spin–orbit coupling, which is left out, may change this gap.", "The remaining notes are on the crystal's structure and ground state.", "Without a U, r²SCAN can turn an insulating oxide or halide with moments into a metal.", "r²SCAN can give a metal moments that are too large, or that the real one lacks, and can choose the wrong order."], "caution": "Some of these results are doubtful; see the notes after them.", "structure": {"cell": {"a": 5.23, "c": 5.416}, "sites": [["Sr", "1a", 0, 0, 0], ["Pd", "1d", "1/3", "2/3", 0.5], ["Sb", "1f", "2/3", "1/3", 0.5], ["O", "6l", 0.0021, 0.3729, 0.7029]], "relaxed_in": "r²SCAN", "starting_structure": "a calculated one from the Alexandria database"}, "values": {"band_gap_eV": 0.45, "gap_type": null, "least_direct_gap_eV": null, "band_gap_with_spin_orbit_eV": null, "sizes_of_the_largest_moments_within_atomic_spheres_μB": {"Pd": 0.28, "O": 0.26}}, "ground_state": {"method": "r²SCAN", "program": "dft", "energy_above_hull_meV_per_atom": 94, "band_gap_eV": 0.0, "band_gap_with_spin_orbit_eV": 0.0, "magnetic_order": "ferromagnetic"}, "notes_on_the_results": {"notes": ["By itself the majority spin has a gap of 3.44 eV, and the minority spin one of 0.45.", "The band edges were sought over the whole zone, but the least direct gap wasn't.", "HSE06's state is the lowest that the DFT code found in a search among other orbitals, spin states and valences, in the ground state's cell and magnetic order.", "It lies 7.4 meV per atom below the state that HSE06 reaches without a search, which has no gap.", "Atoms of O whose moments are alike in size in r²SCAN, at about 0.11 μB, have from 0.02 to 0.26 μB in it.", "Its electrons have less symmetry than the structure, which wasn't relaxed in that state.", "A distortion would probably widen the gap.", "The search can miss a lower state, and doesn't try orders of the charges or orbitals that need a larger cell.", "The gap is from a k-mesh of 125 points, and changes by under 1% on one of 343.", "HSE06 can hold up moments and open a false gap in a compound of a 4d or 5d metal that is really a metal, as many ruthenates and molybdates are.", "The remaining notes are on the crystal's structure and ground state.", "The Pd ions lie on a symmetry axis and, by a rough count from the net moment, may have their d level partly filled. Uniform strains that split it led to no clearly lower state, but no run started from a Jahn–Teller distortion that alternates from ion to ion. So r²SCAN could have missed a gap that needs such a distortion, or an order of the orbitals or charges."]}, "run_times": {"this_property": ["HSE06 single point (9 atoms, 5×5×5 k-mesh, spin-polarised): 2.4 min on 16 vCPUs (Intel Xeon).", "HSE06 search for a lower state of the electrons (9 atoms, 5×5×5 k-mesh, spin-polarised): 12 min on 16 vCPUs (Intel Xeon).", "HSE06 single point with a search for the band edges (9 atoms, 5×5×5 k-mesh, spin-polarised): 80 s on 16 vCPUs (Intel Xeon).", "HSE06 single point with a search for the band edges, on a denser k-mesh (9 atoms, 7×7×7 k-mesh, spin-polarised): 3.4 min on 16 vCPUs (Intel Xeon).", "Together these used 5.2 vCPU-hours."]}}